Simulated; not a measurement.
{"series": "SiBr2CH3*, on the clean faces of conductors", "what_changes": "the face", "about": "These values are gathered from the members' own records, and the series may have further members that aren't given here. A pair of members is compared in the methods that have both. The methods disagree on it if two put it in opposite orders, each by more than any stated margin, and it's otherwise too close to tell if one is within that margin. Signs are counted likewise. A percentage is null where the mean size is within the margin. Agreement between methods doesn't show that they're right.", "quantities": [{"quantity": "the energy of CH4(g) + SiH4(g) + 2 HBr(g) → SiBr2CH3* + 3.5 H2(g), in eV", "methods_and_checks": ["Plane-wave PAW DFT. rev-vdW-DF2 made the structures and vibrations, from starts that learned potentials proposed, and r²SCAN+rVV10, optB88-vdW and RPBE are single points on those structures. optB88-vdW is close kin to rev-vdW-DF2, so their agreement shows little, and RPBE has no dispersion, so it binds large fragments too weakly. A star marks what is adsorbed. Each fragment is alone in its cell on a clean face, where a film that grows is crowded and rough. Energies are electronic, with no zero-point energy unless they say so. Against 9 binding energies of H, O and small molecules on Ru, Rh and Ir, derived from measurements, the mean absolute error was 0.33 eV (29% of the mean size) in rev-vdW-DF2, 0.49 (43%) in r²SCAN+rVV10, 0.33 (29%) in optB88-vdW and 0.29 (25%) in RPBE. In rev-vdW-DF2, all of them were too strong. RPBE's error is mostly that of NH₃ and two alkanes, which it binds too weakly or not at all. In rev-vdW-DF2, 7 differences between them of over 0.2 eV (0.61 on average) were 25% off, and 100% had the right sign. So rev-vdW-DF2 missed our pass mark (0.2 eV and 25%, with differences under 50% off and 85% right in sign). Trends between faces are barely tested. No measured case had a halogen, a precursor or a large ligand, or was on Mo or a compound."], "members": [{"member": "C49-TiSi₂(021)", "rev-vdW-DF2": -2.35, "r²SCAN+rVV10": -2.47, "optB88-vdW": -2.45, "RPBE": -1.18}, {"member": "C54-TiSi₂(111)", "rev-vdW-DF2": -2.3, "r²SCAN+rVV10": -2.26, "optB88-vdW": -2.35, "RPBE": -1.07}, {"member": "C54-TiSi₂(131)", "note": "In DFT 1 of its 6 starts didn't stay whole, and the lowest of those became SiBrCH3* + Br*, so this minimum may be a high and short-lived one, whose energy is no guide to how strongly the face binds it.", "rev-vdW-DF2": -3.68, "r²SCAN+rVV10": -3.68, "optB88-vdW": -3.72, "RPBE": -2.25}, {"member": "HfSi(210)", "rev-vdW-DF2": -3.39, "r²SCAN+rVV10": -3.4, "optB88-vdW": -3.46, "RPBE": -1.99}, {"member": "Mo(110)", "note": "In DFT 1 of its 5 starts didn't stay whole, and the lowest of those became SiCH3* + 2 Br*, so this minimum may be a high and short-lived one, whose energy is no guide to how strongly the face binds it.", "rev-vdW-DF2": -2.29, "r²SCAN+rVV10": -2.3, "optB88-vdW": -2.37, "RPBE": -0.79}, {"member": "Mo₃Si(110)", "rev-vdW-DF2": -2.95, "r²SCAN+rVV10": -2.93, "optB88-vdW": -3.0, "RPBE": -1.63}, {"member": "Mo₅Si₃(110)", "rev-vdW-DF2": -2.6, "r²SCAN+rVV10": -2.62, "optB88-vdW": -2.65, "RPBE": -1.21}, {"member": "NbSi₂(10-12)", "note": "In DFT 1 of its 5 starts didn't stay whole, and the lowest of those became SiBrCH3* + Br*, so this minimum may be a high and short-lived one, whose energy is no guide to how strongly the face binds it.", "rev-vdW-DF2": -2.43, "r²SCAN+rVV10": -2.39, "optB88-vdW": -2.44, "RPBE": -1.14}, {"member": "ScSi(010)", "note": "In DFT 6 of its 7 starts didn't stay whole, and the lowest of those became SiBrCH3* + Br*, so this minimum may be a high and short-lived one, whose energy is no guide to how strongly the face binds it.", "rev-vdW-DF2": -3.25, "r²SCAN+rVV10": -3.28, "optB88-vdW": -3.39, "RPBE": -2.06}, {"member": "TiSi(210)", "rev-vdW-DF2": -3.13, "r²SCAN+rVV10": -3.09, "optB88-vdW": -3.18, "RPBE": -1.68}, {"member": "W(110)", "note": "In DFT 1 of its 5 starts didn't stay whole, and the lowest of those became SiCH3* + 2 Br*, so this minimum may be a high and short-lived one, whose energy is no guide to how strongly the face binds it.", "rev-vdW-DF2": -3.62, "r²SCAN+rVV10": -3.89, "optB88-vdW": -3.63, "RPBE": -2.26}, {"member": "ZrSi₂(021)", "rev-vdW-DF2": -2.68, "r²SCAN+rVV10": -2.81, "optB88-vdW": -2.76, "RPBE": -1.43}, {"member": "hexagonal MoSi₂(10-11)", "note": "In DFT 2 of its 5 starts didn't stay whole, and the lowest of those became SiBrCH3* + Br*, so this minimum may be a high and short-lived one, whose energy is no guide to how strongly the face binds it.", "rev-vdW-DF2": -2.23, "r²SCAN+rVV10": -2.35, "optB88-vdW": -2.32, "RPBE": -1.17}, {"member": "tetragonal MoSi₂(110)", "rev-vdW-DF2": -3.39, "r²SCAN+rVV10": -3.32, "optB88-vdW": -3.39, "RPBE": -1.88}, {"member": "tetragonal MoSi₂(112)", "note": "In DFT 1 of its 5 starts didn't stay whole, and the lowest of those became SiBrCH3* + Br*, so this minimum may be a high and short-lived one, whose energy is no guide to how strongly the face binds it.", "rev-vdW-DF2": -2.63, "r²SCAN+rVV10": -2.75, "optB88-vdW": -2.76, "RPBE": -1.65}, {"member": "tetragonal WSi₂(112)", "note": "In DFT 1 of its 5 starts didn't stay whole, and the lowest of those became SiBrCH3* + Br*, so this minimum may be a high and short-lived one, whose energy is no guide to how strongly the face binds it.", "rev-vdW-DF2": -2.67, "r²SCAN+rVV10": -2.8, "optB88-vdW": -2.8, "RPBE": -1.68}], "agreement": {"margin": 0.05, "all methods but RPBE": {"on_each_member's_sign": {"agree": 16, "disagree": 0}, "on_each_pair's_order": {"agree": 107, "disagree": 3, "too_close_to_tell": 10}}, "all methods": {"on_each_member's_sign": {"agree": 16, "disagree": 0}, "on_each_pair's_order": {"agree": 98, "disagree": 7, "too_close_to_tell": 15}}, "r²SCAN+rVV10 against rev-vdW-DF2": {"on_each_member's_sign": {"agree": 16, "disagree": 0}, "on_each_pair's_order": {"agree": 107, "disagree": 3, "too_close_to_tell": 10}, "mean_difference": -0.0469, "mean_absolute_difference_as_percent_of_the_mean_size": 2.6, "mean_absolute_difference_in_changes_between_members_as_percent_of_their_mean_size": 17.6}, "optB88-vdW against rev-vdW-DF2": {"on_each_member's_sign": {"agree": 16, "disagree": 0}, "on_each_pair's_order": {"agree": 109, "disagree": 0, "too_close_to_tell": 11}, "mean_difference": -0.0675, "mean_absolute_difference_as_percent_of_the_mean_size": 2.4, "mean_absolute_difference_in_changes_between_members_as_percent_of_their_mean_size": 8.7}, "RPBE against rev-vdW-DF2": {"on_each_member's_sign": {"agree": 16, "disagree": 0}, "on_each_pair's_order": {"agree": 98, "disagree": 4, "too_close_to_tell": 18}, "mean_difference": 1.28, "mean_absolute_difference_as_percent_of_the_mean_size": 45.0, "mean_absolute_difference_in_changes_between_members_as_percent_of_their_mean_size": 34.2}}}]}